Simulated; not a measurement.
{"formula": "Ca2CoRhSn4", "space_group": "Amm2", "property": "plasma frequency and Fermi velocity", "method": {"name": "r²SCAN", "program": "The DFT code and BoltzTraP2 26.3.1", "known_error": "In our tests on 28 metals, its plasma frequencies missed the measured ones by 13% in the median and were mostly too high, most of all in the magnets Fe and FeSn, at 1.7 and 2.6 times the measured."}, "notes": ["BoltzTraP2 interpolated the bands from 1308 irreducible k-points. The sums over the Fermi surface are at 300 K, without spin–orbit coupling, averaged over magnetic domains. The plasma frequency is Drude's, unscreened. All electrons are taken to have one mean free path λ, which isn't calculated. Correlations that make electrons heavier are left out.", "These are the figures of the magnetic order that is given, and can change much with that order.", "The remaining notes are on the crystal's structure and ground state.", "r²SCAN puts the magnetic metals Cr, Fe and Co too low in energy beside many of their compounds, so one that has been made can seem unstable, most of all where that element is among its competing phases."], "caution": "The crystal's structure or ground state is in some doubt; see the notes after the results.", "structure": {"cell": {"a": 7.41, "b": 4.28, "c": 10.987}, "sites": [["Ca", "2a", 0, 0, 0], ["Ca", "2b", 0.5, 0, 0.1269], ["Co", "2a", 0, 0, 0.2747], ["Rh", "2b", 0.5, 0, 0.851], ["Sn", "4c", 0.1973, 0, 0.7101], ["Sn", "4c", 0.2923, 0, 0.4142]], "relaxed_in": "r²SCAN", "starting_structure": "a calculated one from the Open Quantum Materials Database"}, "values": {"plasma_frequency_eV": 2.95, "rms_fermi_velocity_1e5_m_per_s": 4.16, "resistivity_times_mean_free_path_1e-16_ohm_m2": 25.4, "lowest_plasma_frequency_eV": 2.82, "highest_plasma_frequency_eV": 3.04, "resistivity_times_mean_free_path_along_best_axis_1e-16_ohm_m2": 24.3, "resistivity_times_mean_free_path_along_worst_axis_1e-16_ohm_m2": 26.9}, "ground_state": {"method": "r²SCAN", "program": "dft", "energy_above_hull_meV_per_atom": 55, "magnetic_order": "antiferromagnetic"}, "notes_on_the_results": {"notes": ["The plasma frequency is 3.04 eV along b, 2.98 along a and 2.82 along c, with a root mean square of 2.95. On their own k-mesh, these sums have 0.42 states per eV and atom at the Fermi level.", "The resistivity times λ is 24.3 × 10⁻¹⁶ Ω m² along a, 25.1 along b and 26.9 along c, with a harmonic mean of 25.4.", "The remaining notes are on the crystal's structure and ground state.", "Only some starts reach its moments, and DFT often gives such a metal moments that the real one lacks, so this one's may not be real."]}, "run_times": {"this_property": ["r²SCAN single point with band energies, 9 runs (16 atoms, 288 k-points, spin-polarised): from 98 s (bands at 70 k-points) to 4.5 min (bands at 436 k-points) on 16 vCPUs (AMD EPYC), summing to 32 min.", "BoltzTraP2, band interpolation and Boltzmann transport, 4 runs (16 atoms): from 4 s (16 bands, 70 irreducible k-points) to 20 s (18 bands, 1,308 irreducible k-points) on 4 vCPUs (AMD EPYC), summing to 33 s.", "Together these used 8.5 vCPU-hours."]}}